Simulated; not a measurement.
{"formula": "PuH3", "space_group": "P6_3/mmc", "property": "magnetic ground state among collinear orders", "method": {"name": "r²SCAN", "program": "dft", "known_error": "On compounds of Ce, Yb and the actinides in our tests, it told rightly whether a magnet has a net moment or is an antiferromagnet in 29 of 41, and gave moments to 30 of 43 that have no magnetic order."}, "notes": ["The moments are spins alone, and a site's is that within a sphere whose radius is about 0.4 of its atom's shortest bond.", "The values with spin–orbit coupling rest on a further run, with no atom moved and the spins started along c. All the others leave it out.", "A partly filled 5f shell has several states in r²SCAN, and a calculation can end in one that is up to 0.1 eV per atom above the lowest, with another gap and another ranking of the magnetic orders.", "The moments on plutonium are the spins alone, without the orbital moment, which opposes the spin and is usually as large or larger. The real moments on plutonium, and their order, may be quite different, or they may vanish. With five 5f electrons plutonium's real moment is about 1 μB at most, and with six it is zero, so a larger spin here doesn't mean a larger real moment.", "The fillings of the 5f orbitals in these states weren't compared, so some of the difference between them may not be a coupling of the spins.", "r²SCAN puts the filled 5f levels of plutonium too high and the empty ones too low, so the real gap may be much wider than r²SCAN's.", "With spin–orbit coupling a gap in r²SCAN is usually too narrow, so it needn't be nearer the real one than the gap without."], "caution": "Some of these results are doubtful; see the notes after them.", "structure": {"cell": {"a": 3.752, "c": 6.714}, "sites": [["Pu", "2c", "1/3", "2/3", 0.25], ["H", "2b", 0, 0, 0.25], ["H", "4f", "1/3", "2/3", 0.5922]], "relaxed_in": "r²SCAN", "starting_structure": "a calculated one from the Materials Project"}, "values": {"magnetic_order": "antiferromagnetic", "kind_of_order_is_decided_in_this_method": true, "net_moment_μB_per_formula_unit": 0.0, "site_moments_μB": {"Pu": [4.12, -4.12]}, "with_spin_orbit": {"sizes_of_spin_moments_μB": {"Pu": 3.92}}, "without_it_on_the_same_k_points": {"sizes_of_spin_moments_μB": {"Pu": 4.12}}, "list_of_orders": [{"order": "the ground state's order (spins opposed in none of the Pu–Pu pairs at 3.76 Å and all at 4.01 Å)", "energy_meV_per_magnetic_atom": -46}, {"order": "spins opposed in none of the Pu–Pu pairs at 3.76 Å and half at 4.01 Å", "energy_meV_per_magnetic_atom": -25}, {"order": "spins opposed in 2/3 of the Pu–Pu pairs at 3.76 Å and half at 4.01 Å", "energy_meV_per_magnetic_atom": -23}, {"order": "spins opposed in 2/3 of the Pu–Pu pairs at 3.76 Å and 2/3 at 4.01 Å", "energy_meV_per_magnetic_atom": -23}, {"order": "parallel spins", "energy_meV_per_magnetic_atom": 0}]}, "measured": ["The measured magnetic order is ferromagnetic, by magnetic susceptibility (quoted by Rudin, arXiv:1307.0764, 2013).", "A real order can be non-collinear, or repeat over a longer distance than any of the few arrangements that are calculated."], "ground_state": {"method": "r²SCAN", "program": "dft", "energy_above_hull_meV_per_atom": 0}, "notes_on_the_results": {"notes": ["By their coarse meshes of k-points, the list's energies can be several meV off.", "Spins are parallel out to 3.75 Å, and opposed in all of the Pu–Pu pairs at 4.00 Å and in all at 5.48 Å. The spins form alternating (001) layers, 3.4 Å apart.", "This is the lowest state found from seven collinear starts. The list's distances and energies, per Pu, are from rougher runs with fewer k-points, on the structure relaxed from parallel spins. With the two compared states relaxed and with the full k-points, this state lies 47 meV per Pu below parallel spins. The list leaves out further states, from −23 up."]}}